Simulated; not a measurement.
{"material": "amorphous SiO₂/largely crystalline HfO₂ with an oxide layer of 50% Ca and 50% La, at 3.6×10¹⁴ cations/cm²", "family": "thinner and thicker dipole layers between amorphous silica and largely crystalline hafnia", "design": {"dopant": "Ca", "codopant": "La", "share": 50, "cations": 4}, "added_cations_1e14_per_cm2": {"Ca": 1.81, "La": 1.81}, "method": "Learned potentials made this structure. NEP89 quenched the two films, and PET-MAD relaxed them, and then, with every mass set to 25 u, melted the middle of the stack at 5000 K, held it at 3200 K for 4.5 ps, cooled it to 1400 K in 9 ps and then to 100 K, and relaxed it. r²SCAN at 500 eV (PAW, Γ point, dipole correction) then relaxed it for up to 12 steps, towards 0.12 eV/Å. Atoms tagged 0 stayed where the potentials put them, and those tagged 2 moved as one body. The undoped stacks' and crystalline oxides' values were calculated beforehand in the DFT code, with the same PAW files. A threshold shift is the vacuum step of a blank, which is the same stack with a layer of HfO₂, less this stack's. The blank's layer has as many cations as this one. What HSE06 adds to the blank is taken from a blank with eight. No cell was tested for whether bonds still join the silica to the hafnia.", "check_against_measurements": "At this dose the method failed its check. With La, Al and Y, mean shifts from the blank were 0.165 V off, where predicting no shift gives 0.166, though the three came out in the measured order. From the stack with no layer, which wasn't the check's zero, they were 0.05 V off. The measured values were interpolated or scaled from other doses, and the other elements and quantities are unchecked at this one. No measured shift was compared for Ca. Measured with La alone, in other stacks: −55 mV for each 10¹⁴/cm² (Suarez-Segovia et al., IEEE Electron Device Letters), and −0.35 V from a cap of unknown dose (Sato et al., VLSI Symposium 2008).", "limits": "There is no silicon channel, gate metal or fixed charge, and the layer was put at the interface by hand. The potentials have no explicit long-range electrostatics. PET-MAD's energies favour large dipoles more than r²SCAN's do, so it probably exaggerates differences between layers. The slab's free faces can set its gap. The melt's height is fixed by an assumed volume for each oxide, which the added thickness mostly repeats.", "note": "This is one small glass. Its step scatters from glass to glass by 0.6 to 1.2 V, depending on the layer, so only the mean of many is a prediction. A state's shares are as the DFT code divides it among the atoms, and another division would give other shares.", "zero_of_the_shifts": "The blank only adds HfO₂ to HfO₂, which should shift nothing, yet its vacuum step lies 0.21 ± 0.05 V from that of the stack with no layer, for an unknown cause. So the zero of these shifts is unsure by about that much, and those from the blank were mostly more negative than the measured ones.", "threshold_shift_of_all_cells_V": {"mean": -0.35, "standard_error": 0.078, "cells": 127, "mean_from_the_stack_with_no_layer": -0.136}, "r2SCAN": {"vacuum_step_hafnia_less_silica_eV": -0.86, "slab_gap_eV": 3.769, "highest_filled_state_shares": {"O": 0.95, "Si": 0.02, "Hf": 0.01, "La": 0.01, "Ca": 0.01}, "lowest_empty_state_shares": {"O": 0.46, "Si": 0.0, "Hf": 0.54, "La": 0.0, "Ca": 0.0}, "threshold_shift_V": 0.197, "largest_force_left_eV_per_angstrom": 0.115, "dopants": {"Ca": {"effective_coordination_number": 4.27, "oxygen_bond_angstrom": 2.284, "share_of_its_oxygens_on_Si": 0.7, "share_of_its_oxygens_on_Hf": 0.5}, "La": {"effective_coordination_number": 4.98, "oxygen_bond_angstrom": 2.458, "share_of_its_oxygens_on_Si": 0.62, "share_of_its_oxygens_on_Hf": 0.5}}, "Si_O_Si_bridges": 40, "oxygens_on_one_Si": 16, "O_O_bonds": 0}, "structure_from_the_learned_potentials": {"cell_angstrom": [10.5, 10.5, 28.0], "elements": "O O O O O O O O O Si O O Si Si O Si Si Si O O O O O O O Si O O O O O Si O O O O O O O O O O Si Si Si O Si O O O Si O O O Si Si O O Si Si Si O Si O Si Si O O Si O Si Si O Hf O O Hf Hf Hf O O Hf Hf O O O O Hf O O O O Hf Hf Hf Hf Hf O O O O Hf Hf O O O Hf O Hf O O O Hf Hf O O Hf O O Hf O Hf O O O Hf Hf O O O O O O Hf O O O O O O O O O O O La O O Ca O La Ca O", "tags": "011011101101010001010010001001110010000111001101111111010001000001001111211122121221111211221111112221122222122211212222221212211111221222121111111111111", "positions_angstrom": [[2.528, 2.356, 7.861], [2.591, 8.199, 10.861], [0.015, 8.46, 10.185], [9.384, 2.866, 5.588], [5.239, 6.287, 13.477], [0.2, 4.304, 12.387], [8.959, 8.595, 13.21], [5.701, 1.542, 8.246], [4.205, 1.981, 10.4], [1.364, 7.589, 9.995], [9.777, 0.232, 5.857], [1.013, 6.164, 10.711], [1.121, 2.605, 8.635], [10.337, 9.34, 13.635], [4.651, 5.591, 5.318], [5.046, 5.304, 8.472], [5.757, 1.38, 6.633], [9.063, 9.064, 9.729], [10.267, 6.33, 7.673], [0.104, 9.206, 15.269], [6.161, 8.542, 7.975], [0.676, 4.146, 8.478], [3.84, 8.957, 12.981], [8.3, 8.687, 6.306], [2.06, 7.514, 8.458], [2.782, 2.344, 6.242], [2.505, 0.226, 11.418], [6.246, 7.569, 5.532], [6.214, 5.723, 7.44], [7.561, 6.803, 14.34], [7.966, 7.852, 9.603], [10.174, 5.388, 11.315], [2.756, 3.814, 5.554], [6.211, 10.37, 6.159], [6.878, 1.968, 10.491], [10.495, 1.789, 7.793], [9.468, 9.701, 8.312], [2.093, 6.323, 6.149], [4.251, 1.66, 6.02], [5.816, 8.604, 10.875], [1.429, 2.098, 10.117], [8.465, 10.239, 10.656], [6.706, 8.83, 6.478], [8.045, 3.649, 6.174], [2.554, 9.29, 12.122], [9.34, 2.078, 11.497], [3.29, 5.213, 6.137], [1.137, 8.896, 12.816], [2.373, 2.677, 12.317], [5.24, 6.578, 9.512], [6.195, 5.849, 14.681], [5.454, 3.987, 9.35], [7.367, 0.836, 12.816], [9.055, 6.271, 12.086], [1.117, 7.121, 7.187], [8.017, 1.163, 11.371], [1.428, 1.684, 5.593], [7.371, 4.934, 5.346], [9.78, 4.975, 8.44], [2.766, 1.78, 11.062], [6.162, 5.963, 5.835], [6.855, 2.518, 6.198], [9.676, 9.382, 6.741], [8.59, 4.231, 7.614], [10.389, 1.69, 6.161], [6.312, 7.956, 9.503], [3.717, 4.89, 7.667], [0.492, 8.458, 6.496], [8.911, 6.975, 13.514], [9.318, 5.02, 9.976], [5.581, 2.375, 9.628], [4.367, 3.039, 17.269], [3.531, 9.186, 22.682], [0.189, 0.879, 15.486], [8.832, 8.055, 17.461], [5.308, 4.28, 17.526], [1.782, 2.785, 22.252], [1.782, 8.034, 22.25], [1.579, 1.832, 18.666], [7.033, 6.745, 22.618], [10.036, 0.417, 13.507], [3.531, 5.37, 21.151], [5.282, 8.033, 22.25], [5.078, 1.02, 14.083], [7.343, 10.387, 18.866], [1.688, 0.749, 16.887], [6.747, 10.043, 15.704], [0.035, 0.12, 21.151], [0.957, 8.203, 17.888], [5.647, 6.445, 16.103], [0.029, 3.936, 22.675], [5.28, 9.5, 20.862], [0.4, 2.275, 12.714], [5.806, 10.119, 17.316], [5.226, 6.24, 18.025], [10.309, 7.294, 16.374], [3.537, 1.124, 15.219], [10.422, 2.913, 18.294], [0.032, 6.746, 22.618], [3.533, 1.496, 22.624], [1.782, 4.249, 20.86], [7.852, 8.053, 19.023], [2.582, 9.39, 17.694], [8.784, 9.504, 20.858], [1.784, 1.523, 20.67], [8.785, 6.775, 20.664], [8.782, 2.783, 22.245], [0.033, 9.188, 22.676], [8.838, 1.368, 18.443], [7.029, 3.934, 22.671], [5.278, 1.521, 20.664], [7.033, 1.494, 22.615], [8.949, 4.608, 18.21], [1.903, 6.406, 18.485], [5.282, 6.772, 20.666], [8.971, 1.029, 16.479], [5.28, 2.784, 22.245], [8.781, 4.253, 20.857], [8.787, 1.524, 20.662], [0.031, 5.369, 21.15], [1.784, 6.771, 20.667], [7.032, 0.118, 21.149], [0.062, 0.36, 19.066], [3.532, 3.937, 22.678], [3.221, 2.834, 18.39], [7.031, 5.37, 21.15], [3.532, 0.119, 21.156], [1.439, 6.033, 16.571], [5.282, 1.639, 16.998], [10.253, 6.689, 14.377], [3.537, 5.444, 19.053], [3.53, 7.667, 17.985], [1.785, 9.498, 20.858], [8.783, 8.036, 22.246], [6.082, 8.237, 18.19], [3.532, 6.744, 22.622], [0.032, 1.495, 22.622], [5.279, 4.251, 20.855], [3.967, 9.861, 16.297], [7.032, 9.186, 22.675], [3.513, 3.022, 15.846], [10.385, 2.71, 14.621], [9.362, 5.426, 16.527], [7.268, 5.922, 18.879], [6.663, 4.291, 14.705], [7.026, 2.129, 14.98], [1.868, 0.971, 14.229], [0.067, 5.551, 19.067], [4.397, 6.958, 11.688], [7.815, 3.004, 18.096], [6.115, 9.434, 13.437], [0.754, 4.709, 14.906], [3.277, 0.092, 19.023]]}, "structure_after_r2SCAN": {"cell_angstrom": [10.5, 10.5, 28.0], "elements": "O O O O O O O O O Si O O Si Si O Si Si Si O O O O O O O Si O O O O O Si O O O O O O O O O O Si Si Si O Si O O O Si O O O Si Si O O Si Si Si O Si O Si Si O O Si O Si Si O Hf O O Hf Hf Hf O O Hf Hf O O O O Hf O O O O Hf Hf Hf Hf Hf O O O O Hf Hf O O O Hf O Hf O O O Hf Hf O O Hf O O Hf O Hf O O O Hf Hf O O O O O O Hf O O O O O O O O O O O La O O Ca O La Ca O", "tags": "011011101101010001010010001001110010000111001101111111010001000001001111211122121221111211221111112221122222122211212222221212211111221222121111111111111", "positions_angstrom": [[2.528, 2.356, 7.861], [2.564, 8.341, 10.836], [0.001, 8.502, 10.194], [9.384, 2.866, 5.588], [5.258, 6.535, 13.462], [0.208, 4.454, 12.396], [8.966, 8.786, 13.134], [5.701, 1.542, 8.246], [4.266, 2.001, 10.408], [1.364, 7.665, 9.983], [9.777, 0.232, 5.857], [1.047, 6.238, 10.7], [1.121, 2.605, 8.635], [10.314, 9.551, 13.605], [4.651, 5.591, 5.318], [5.046, 5.304, 8.472], [5.757, 1.38, 6.633], [9.051, 9.104, 9.741], [10.267, 6.33, 7.673], [0.046, 9.447, 15.243], [6.161, 8.542, 7.975], [0.676, 4.146, 8.478], [3.809, 9.032, 12.97], [8.3, 8.687, 6.306], [2.06, 7.514, 8.458], [2.782, 2.344, 6.242], [2.514, 0.366, 11.481], [6.246, 7.569, 5.532], [6.214, 5.723, 7.44], [7.59, 7.016, 14.291], [7.945, 7.902, 9.642], [10.184, 5.507, 11.305], [2.756, 3.814, 5.554], [6.211, 10.37, 6.159], [6.956, 2.043, 10.426], [10.495, 1.789, 7.793], [9.468, 9.701, 8.312], [2.093, 6.323, 6.149], [4.251, 1.66, 6.02], [5.761, 8.661, 10.852], [1.458, 2.148, 10.125], [8.504, 10.32, 10.64], [6.706, 8.83, 6.478], [8.045, 3.649, 6.174], [2.535, 9.406, 12.115], [9.393, 2.187, 11.46], [3.29, 5.213, 6.137], [1.122, 9.066, 12.825], [2.455, 2.877, 12.26], [5.235, 6.59, 9.509], [6.213, 6.101, 14.664], [5.482, 3.996, 9.324], [7.375, 0.956, 12.759], [9.084, 6.429, 12.058], [1.117, 7.121, 7.187], [8.082, 1.259, 11.334], [1.428, 1.684, 5.593], [7.371, 4.934, 5.346], [9.78, 4.975, 8.44], [2.815, 1.896, 11.065], [6.162, 5.963, 5.835], [6.855, 2.518, 6.198], [9.676, 9.382, 6.741], [8.59, 4.231, 7.614], [10.389, 1.69, 6.161], [6.293, 7.982, 9.511], [3.717, 4.89, 7.667], [0.492, 8.458, 6.496], [8.941, 7.174, 13.466], [9.335, 5.085, 9.978], [5.623, 2.397, 9.611], [4.368, 3.398, 17.149], [3.513, 9.61, 22.652], [0.133, 1.114, 15.472], [8.844, 8.377, 17.483], [5.268, 4.652, 17.467], [1.764, 3.209, 22.222], [1.764, 8.458, 22.219], [1.564, 2.193, 18.619], [7.016, 7.169, 22.588], [10.027, 0.624, 13.479], [3.513, 5.794, 21.121], [5.264, 8.457, 22.22], [5.023, 1.247, 13.983], [7.329, 10.766, 18.815], [1.655, 1.08, 16.833], [6.743, 10.352, 15.635], [0.017, 0.545, 21.121], [0.961, 8.554, 17.818], [5.697, 6.781, 16.057], [0.012, 4.36, 22.645], [5.263, 9.925, 20.832], [0.458, 2.446, 12.698], [5.81, 10.474, 17.25], [5.21, 6.609, 17.971], [10.289, 7.579, 16.363], [3.519, 1.451, 15.15], [10.407, 3.296, 18.258], [0.015, 7.17, 22.588], [3.515, 1.92, 22.594], [1.764, 4.674, 20.83], [7.818, 8.449, 19.005], [2.577, 9.749, 17.65], [8.766, 9.928, 20.828], [1.766, 1.947, 20.64], [8.767, 7.199, 20.634], [8.764, 3.207, 22.215], [0.015, 9.612, 22.646], [8.819, 1.757, 18.416], [7.011, 4.358, 22.641], [5.261, 1.946, 20.634], [7.015, 1.918, 22.585], [8.908, 4.98, 18.231], [1.891, 6.776, 18.464], [5.264, 7.196, 20.636], [8.927, 1.38, 16.454], [5.262, 3.208, 22.215], [8.763, 4.677, 20.827], [8.77, 1.949, 20.632], [0.013, 5.793, 21.12], [1.766, 7.196, 20.636], [7.014, 0.542, 21.119], [0.043, 0.745, 19.033], [3.514, 4.361, 22.647], [3.191, 3.175, 18.24], [7.013, 5.794, 21.12], [3.514, 0.543, 21.125], [1.403, 6.323, 16.579], [5.281, 1.996, 16.88], [10.264, 6.923, 14.362], [3.525, 5.822, 19.025], [3.526, 8.023, 17.918], [1.767, 9.922, 20.828], [8.765, 8.46, 22.216], [6.071, 8.612, 18.124], [3.514, 7.169, 22.592], [0.014, 1.919, 22.591], [5.262, 4.675, 20.825], [3.966, 10.215, 16.255], [7.014, 9.61, 22.645], [3.531, 3.373, 15.711], [10.327, 2.918, 14.576], [9.317, 5.726, 16.513], [7.233, 6.31, 18.865], [6.642, 4.538, 14.704], [7.038, 2.352, 14.816], [1.824, 1.263, 14.19], [0.036, 5.958, 19.041], [4.342, 7.03, 11.67], [7.775, 3.382, 18.171], [6.056, 9.58, 13.414], [0.677, 4.924, 14.99], [3.235, 0.467, 18.984]]}, "run_times": ["melt and quench of 2 cells with the learned potential PET-MAD, 64 runs (153 atoms): 2,078 to 5,791 s each on 4 vCPUs (AMD EPYC, Intel Xeon).", "r²SCAN relaxation, 127 runs (153 atoms): 92 to 796 s each on 16 vCPUs (AMD EPYC, Intel Xeon).", "HSE06 single point, 4 runs (153 atoms): 467 to 1,190 s each on 16 vCPUs (AMD EPYC, Intel Xeon)."]}